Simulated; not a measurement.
{"property": "hyperfine couplings of a paramagnetic defect, as ESR and ENDOR would see them", "host": "anatase TiO₂", "formula": "TiO2", "defect": "Fe on a site of Ti", "symbol": "Fe_Ti", "charge": 2, "spin_S": "2", "method": "Every coupling is calculated by DFT, and not measured, in the plane-wave PAW program VASP 6.6.1 (a patched build), with the tensors as in Szász, Hornos, Marsman and Gali (Phys. Rev. B 88, 075202). Each is under its method's name: the screened hybrid HSE06; DD-PBE0, an unscreened hybrid with a share of 1/ε∞ = 0.166 of exact exchange (with ε∞ from r²SCAN in our DFT code); the meta-GGA r²SCAN; or the GGA PBEsol. With less exact exchange a trapped carrier tends to spread further. The cell has 162 sites, on r²SCAN's lattice from our DFT code, with the Γ point alone, a cutoff of 400 eV and the PAW files Fe_pv, O and Ti_sv. The starting structure and the spin came from an earlier search over sites, shapes and spins, in r²SCAN and HSE06 in our DFT code. HSE06 relaxed it at that spin, aiming at forces under 0.05 eV/Å. Each method was then made self-consistent at that one structure and spin, from HSE06's orbitals. The contact term includes VASP's perturbative term for the core's polarisation at Fe, O and Ti, which VASP finds with a GGA's potential in every method. No zero-field splitting is given, since this method can't give one for spins on heavier atoms or on separate anions. The calculation is scalar-relativistic, with no spin–orbit coupling, and so has no g shift and no orbital term. It has no vibrations either. Nuclear spins, moments and abundances are from EasySpin's table, after Stone (IAEA INDC(NDS)-0658 and 0650).", "lab_check": "For transition-metal guests' own nuclei, the method missed its check against 28 measured couplings: HSE06's median error in a coupling's size was 39%, with 8 within 30%. DD-PBE0's was 39%, r²SCAN's 51% and PBEsol's 48%. Even the 16 d³ and d⁵ ions of V to Fe, which have little orbital moment, were all too small in size in HSE06, by 30 to 57%. The 5 d⁷ and d⁸ ions of Co, Ni and Cu, whose orbital term is left out, were all too large, by 15 to 216%. For nuclei other than transition-metal guests' own, the method passed its check against 73 measured couplings of 45 centres: HSE06's median error in a coupling's size was 7%, with 65 within 30%. DD-PBE0's was 7%, r²SCAN's 10% and PBEsol's 19%. HSE06's median error in 16 measured quadrupole couplings' sizes was 8%, and 58 of 71 centres had the point group of their source's model. Signs weren't checked, and many of the measured values were read from abstracts or from others' tables. Another 8 measured centres have no finished calculation.", "known_error": "In tests in HSE06 on a few centres, the largest coupling of the atom with the most spin changed by up to 7% in a cell twice as large (5 centres, in SiC, AlN, Si₃N₄ and HfO₂), by up to 3% with a higher cutoff and finer grids (9 centres), and by under 1% when relaxed further (10). In the first two of those tests, weaker couplings changed by up to 11% and 6%. All of those were at the Γ point. For five more centres in smaller cells of InGaZnO₄, In₂O₃ and ZnO, three of them at a mean-value point, the higher cutoff and finer grids changed none by over 4%. In narrower gaps the spin reaches further, and the errors are larger: for Se⁺ in Si, in PBEsol, 512 sites on a mesh changed the nearest Si's coupling by about 20%, and a weaker one by over a factor of two. Each PAW file was tested on a few small radicals or free ions, against all-electron X2C in PySCF in the same functional, with the coupling's operator by our own code. Each isotope below has VASP's error in a for the worst test with s-like spin, and for the worst with pure p or d spin, whose a comes from polarisation alone, where there was such a test. Those errors are percentages of the all-electron HSE06 value, and a positive one lies on the side away from zero. With p or d spin, much of r²SCAN's and PBEsol's difference from HSE06 in a is this error in the core's treatment, so b and the atoms' spins compare the functionals more fairly. The field gradients weren't tested in that way. Quadrupole couplings of B, Zn, Ga, Ge and In may be somewhat off. Searching 47 defects again, with three times the random moves, found a state that was over 0.1 eV lower at 5 of their 154 stable charges (3%), all in oxides.", "definitions": "Couplings are for H = S·A·I, with the state's whole spin S, and include the sign of the isotope's magnetic moment. The isotropic part a is the contact term. The axial part b is half of the dipolar principal value of largest size, so an axial tensor has a + 2b along its axis and a − b across it. At g = 2, 28.0 MHz splits a line by 1 mT. Vzz is the electric field gradient's principal value of largest size, and η is |Vxx − Vyy|/|Vzz|. In the methods other than HSE06, b and Vzz are from the principal values whose axes lie nearest to HSE06's. An atom's spin is the net spin, in electrons, of all the space that is nearer to it than to any other atom, so a vacancy's is shared among its neighbours. The parts by angular momentum are those within its PAW sphere, which misses much of a diffuse orbital and can take in some of a neighbour's. Places are in Å from the defect's middle. They and the axes are in the Cartesian frame of the primitive cell below. A small v is a vacancy.", "notes": ["The search met a lower state, at this charge or another, in which the host had rearranged further or another defect had formed. That state wasn't taken as a start.", "Another state, with Sz = 1, was relaxed too, and in HSE06 lies 0.08 eV above this one. That one has opposed spins, and so is a mixture of spin states, whose own energies usually lie further apart.", "Spin lies in the d shell of Fe. Except in high-spin d⁵ and octahedral d³, the missing orbital term can change its couplings by up to a factor of three, or even their sign."], "structure_in_HSE06": {"in_words": "One Fe lies on a 6-fold site of Ti, with 6 O at 1.78 to 1.90 Å.", "atoms_as_element_x_y_z_spin": ["Fe 0.00 0.00 0.00 2.71", "O -0.01 1.73 -0.40 0.03", "O 1.79 -0.15 0.30 0.13", "O -1.80 -0.14 0.30 0.13", "O 0.00 0.02 1.84 0.01", "O -0.01 -0.14 -1.86 0.03", "O 0.00 -1.89 -0.18 0.88"]}, "spin_on_all_atoms_by_element": {"HSE06": {"Fe": 2.71, "O": 1.3, "Ti": -0.01}, "DD-PBE0": {"Fe": 2.51, "O": 1.5, "Ti": -0.01}, "r²SCAN": {"Fe": 2.42, "O": 1.58, "Ti": -0.01}, "PBEsol": {"Fe": 2.21, "O": 1.76, "Ti": 0.03}}, "isotopes": {"⁵⁷Fe": {"I": "1/2", "γ/2π_MHz/T": 1.379, "natural_abundance_percent": 2.119, "tests_on_radicals": {"with pure d spin": {"all_electron_a_in_HSE06_MHz": -40.0, "VASP's_error_percent": {"HSE06": -3, "r²SCAN": 23, "PBEsol": 2}}}}, "¹⁷O": {"I": "5/2", "γ/2π_MHz/T": -5.774, "Q_barn": -0.0256, "natural_abundance_percent": 0.038, "tests_on_radicals": {"with s-like spin": {"all_electron_a_in_HSE06_MHz": -275, "VASP's_error_percent": {"HSE06": 3, "r²SCAN": 15, "PBEsol": 6}}, "with pure p spin": {"all_electron_a_in_HSE06_MHz": -58.8, "VASP's_error_percent": {"HSE06": 5, "r²SCAN": 69, "PBEsol": 19}}, "VASP's_error_in_b_in_HSE06_percent": 2}}, "⁴⁷Ti": {"I": "5/2", "γ/2π_MHz/T": -2.404, "Q_barn": 0.302, "natural_abundance_percent": 7.44, "tests_on_radicals": {"with pure d spin": {"all_electron_a_in_HSE06_MHz": 54.8, "VASP's_error_percent": {"HSE06": 21, "r²SCAN": -7}}, "with s-like spin": {"all_electron_a_in_HSE06_MHz": -40.1, "VASP's_error_percent": {"HSE06": -18, "r²SCAN": 28, "PBEsol": -20}}, "VASP's_error_in_b_in_HSE06_percent": 6}}}, "about_the_shells": "No symmetry was imposed on the runs. The approximate point group has those of the crystal's operations that keep the nearby atoms within 0.07 Å (0.2 Å in a flexible network, if its bonds match), and the main spins and their couplings within 15%, in HSE06 or on a mesh if one was run. Spins and tensors are averaged over it, since the supercell and its k-point often have less symmetry than the defect. Where they split like nuclei by more than that, the group found is too low. A shell is the nuclei of one element that lie about as far from the defect's middle and whose principal values match within about 5% of the largest, by symmetry or by chance. Its values are their mean, and its place, neighbours and axis are those of one of them. Only the defect's own atoms, those with the most spin and the most strongly coupled are given, and none that lies nearly as close to the defect's image in the next cell. The values are for one frozen structure, whose spin can be gathered on fewer atoms than ESR finds. A real centre that hops or tunnels between like distortions shows their average, and one on another of the host's sites may differ.", "approximate_point_group": "Cs", "shells": [{"nucleus": "⁵⁷Fe", "count": 1, "role": "the defect's own and the one with the most spin in HSE06", "place_Å": "0.00 0.00 0.00", "neighbours": "6 O at 1.78 to 1.90 Å", "spin_on_each_atom": {"HSE06": 2.713, "DD-PBE0": 2.512, "r²SCAN": 2.425, "PBEsol": 2.212}, "spin_in_its_sphere_in_HSE06": {"s": 0.011, "p": 0.021, "d": 2.657}, "isotropic_a_MHz": {"HSE06": -11.9, "DD-PBE0": -11.8, "r²SCAN": -10.3, "PBEsol": -10.8}, "core's_part_of_a_in_HSE06_MHz": -23.0, "axial_b_MHz": {"HSE06": 0.53, "DD-PBE0": 0.46, "r²SCAN": 0.35, "PBEsol": 0.23}, "principal_values_in_HSE06_MHz": [-12.7, -12.3, -10.9], "axis_of_b_in_HSE06": "0.00 0.29 0.96"}, {"nucleus": "¹⁷O", "count": 1, "place_Å": "0.00 -1.89 -0.18", "from_the_nearest_atom_with_the_most_spin_Å": 1.9, "neighbours": "1 Fe at 1.90 Å and 2 Ti at 2.16 to 2.33 Å", "spin_on_each_atom": {"HSE06": 0.877, "DD-PBE0": 0.838, "r²SCAN": 0.814, "PBEsol": 0.688}, "spin_in_its_sphere_in_HSE06": {"s": 0.014, "p": 0.706}, "isotropic_a_MHz": {"HSE06": -17.2, "DD-PBE0": -13.9, "r²SCAN": -27.3, "PBEsol": -8.14}, "core's_part_of_a_in_HSE06_MHz": 28.4, "axial_b_MHz": {"HSE06": -31.5, "DD-PBE0": -30.1, "r²SCAN": -29.1, "PBEsol": -23.0}, "principal_values_in_HSE06_MHz": [-80.2, 16.5, 12.2], "axis_of_b_in_HSE06": "1.00 0.00 0.00", "quadrupole_coupling_eQVzz/h_MHz": {"HSE06": -12.3, "DD-PBE0": -11.4, "r²SCAN": -10.7, "PBEsol": -7.2}, "η_in_HSE06": 0.67}, {"nucleus": "¹⁷O", "count": 2, "place_Å": "-1.80 -0.14 0.30", "from_the_nearest_atom_with_the_most_spin_Å": 1.83, "neighbours": "1 Fe at 1.83 Å and 2 Ti at 2.04 to 2.06 Å", "spin_on_each_atom": {"HSE06": 0.135, "DD-PBE0": 0.172, "r²SCAN": 0.187, "PBEsol": 0.228}, "spin_in_its_sphere_in_HSE06": {"s": 0.004, "p": 0.109}, "isotropic_a_MHz": {"HSE06": -7.85, "DD-PBE0": -6.81, "r²SCAN": -9.42, "PBEsol": -4.73}, "core's_part_of_a_in_HSE06_MHz": 4.65, "axial_b_MHz": {"HSE06": -6.48, "DD-PBE0": -6.61, "r²SCAN": -6.53, "PBEsol": -6.84}, "principal_values_in_HSE06_MHz": [-20.8, -6.56, 3.83], "quadrupole_coupling_eQVzz/h_MHz": {"HSE06": -5.65, "DD-PBE0": -5.16, "r²SCAN": -4.78, "PBEsol": -4.09}, "η_in_HSE06": 0.17}, {"nucleus": "¹⁷O", "count": 1, "place_Å": "0.00 0.02 1.84", "from_the_nearest_atom_with_the_most_spin_Å": 1.84, "neighbours": "1 Fe at 1.84 Å and 2 Ti at 1.98 Å", "spin_on_each_atom": {"HSE06": 0.01, "DD-PBE0": 0.046, "r²SCAN": 0.061, "PBEsol": 0.082}, "spin_in_its_sphere_in_HSE06": {"s": 0.001, "p": 0.006}, "isotropic_a_MHz": {"HSE06": -2.76, "DD-PBE0": -2.41, "r²SCAN": -3.26, "PBEsol": -1.38}, "core's_part_of_a_in_HSE06_MHz": 0.42, "axial_b_MHz": {"HSE06": -4.9, "DD-PBE0": -5.01, "r²SCAN": -4.79, "PBEsol": -4.81}, "principal_values_in_HSE06_MHz": [-12.6, 6.61, -2.32], "quadrupole_coupling_eQVzz/h_MHz": {"HSE06": -5.2, "DD-PBE0": -4.6, "r²SCAN": -4.3, "PBEsol": -3.55}, "η_in_HSE06": 0.55}, {"nucleus": "¹⁷O", "count": 1, "place_Å": "-0.01 -0.14 -1.86", "from_the_nearest_atom_with_the_most_spin_Å": 1.86, "neighbours": "1 Fe at 1.86 Å and 2 Ti at 1.99 to 2.01 Å", "spin_on_each_atom": {"HSE06": 0.03, "DD-PBE0": 0.06, "r²SCAN": 0.073, "PBEsol": 0.096}, "spin_in_its_sphere_in_HSE06": {"s": 0.001, "p": 0.023}, "isotropic_a_MHz": {"HSE06": -3.1, "DD-PBE0": -2.6, "r²SCAN": -3.56, "PBEsol": -1.44}, "core's_part_of_a_in_HSE06_MHz": 1.12, "axial_b_MHz": {"HSE06": -4.65, "DD-PBE0": -4.92, "r²SCAN": -4.78, "PBEsol": -5.12}, "principal_values_in_HSE06_MHz": [-12.4, 5.0, -1.89], "axis_of_b_in_HSE06": "1.00 0.00 0.00", "quadrupole_coupling_eQVzz/h_MHz": {"HSE06": -4.69, "DD-PBE0": -4.2, "r²SCAN": -3.96, "PBEsol": -3.26}, "η_in_HSE06": 0.64}, {"nucleus": "¹⁷O", "count": 1, "place_Å": "-0.01 1.73 -0.40", "from_the_nearest_atom_with_the_most_spin_Å": 1.78, "neighbours": "1 Fe at 1.78 Å and 2 Ti at 2.03 to 2.06 Å", "spin_on_each_atom": {"HSE06": 0.03, "DD-PBE0": 0.08, "r²SCAN": 0.1, "PBEsol": 0.153}, "spin_in_its_sphere_in_HSE06": {"s": 0.001, "p": 0.015}, "isotropic_a_MHz": {"HSE06": -2.18, "DD-PBE0": -2.04, "r²SCAN": -3.8, "PBEsol": -1.62}, "core's_part_of_a_in_HSE06_MHz": 0.91, "axial_b_MHz": {"HSE06": 6.47, "DD-PBE0": 5.54, "r²SCAN": 5.03, "PBEsol": 4.69}, "principal_values_in_HSE06_MHz": [10.8, -10.3, -7.0], "axis_of_b_in_HSE06": "0.00 0.89 -0.46", "quadrupole_coupling_eQVzz/h_MHz": {"HSE06": -7.36, "DD-PBE0": -6.5, "r²SCAN": -5.95, "PBEsol": -4.79}, "η_in_HSE06": 0.23}, {"nucleus": "¹⁷O", "count": 2, "place_Å": "1.87 -3.83 0.37", "from_the_nearest_atom_with_the_most_spin_Å": 4.28, "neighbours": "3 Ti at 1.91 to 2.00 Å", "spin_on_each_atom": {"HSE06": 0.027, "DD-PBE0": 0.032, "r²SCAN": 0.035, "PBEsol": 0.045}, "spin_in_its_sphere_in_HSE06": {"s": 0.001, "p": 0.025}, "isotropic_a_MHz": {"HSE06": -1.66, "DD-PBE0": -1.56, "r²SCAN": -2.08, "PBEsol": -1.27}, "core's_part_of_a_in_HSE06_MHz": 1.0, "axial_b_MHz": {"HSE06": -1.33, "DD-PBE0": -1.49, "r²SCAN": -1.62, "PBEsol": -1.86}, "principal_values_in_HSE06_MHz": [-4.32, -0.35, -0.33], "axis_of_b_in_HSE06": "-0.42 0.89 -0.20", "quadrupole_coupling_eQVzz/h_MHz": {"HSE06": -1.15, "DD-PBE0": -1.06, "r²SCAN": -0.94, "PBEsol": -0.9}, "η_in_HSE06": 0.83}, {"nucleus": "⁴⁷Ti", "count": 1, "place_Å": "-0.01 1.79 -2.43", "from_the_nearest_atom_with_the_most_spin_Å": 3.02, "neighbours": "6 O at 1.89 to 2.03 Å", "spin_on_each_atom": {"HSE06": 0.004, "DD-PBE0": 0.005, "r²SCAN": 0.005, "PBEsol": 0.01}, "spin_in_its_sphere_in_HSE06": {"s": 0.001, "p": 0.001, "d": 0.002}, "isotropic_a_MHz": {"HSE06": -1.39, "DD-PBE0": -1.37, "r²SCAN": -1.47, "PBEsol": -1.2}, "core's_part_of_a_in_HSE06_MHz": 0.02, "axial_b_MHz": {"HSE06": -0.23, "DD-PBE0": -0.23, "r²SCAN": -0.23, "PBEsol": -0.24}, "principal_values_in_HSE06_MHz": [-1.84, -1.25, -1.07], "axis_of_b_in_HSE06": "0.00 -0.56 0.83", "quadrupole_coupling_eQVzz/h_MHz": {"HSE06": -8.4, "DD-PBE0": -8.11, "r²SCAN": -8.27, "PBEsol": -7.53}, "η_in_HSE06": 0.94}], "agreement_between_methods": {"about": "Each is against HSE06. The overlap is 1 − Σ|s − s′|/Σ(|s| + |s′|) over all atoms, and is 1 where their spins are the same. The counts and the mean are over the shells above that have a principal value of 5 MHz or more in HSE06, and the mean is of the changes' sizes, in the principal value whose axis lies nearest to that of HSE06's largest.", "DD-PBE0": {"overlap_of_the_atoms'_spins": 0.94, "shells_with_the_same_sign_of_a": "6 of 6", "same_strongest_shell": true, "mean_change_in_the_largest_principal_value_percent": 5}, "r²SCAN": {"overlap_of_the_atoms'_spins": 0.91, "shells_with_the_same_sign_of_a": "6 of 6", "same_strongest_shell": true, "mean_change_in_the_largest_principal_value_percent": 13}, "PBEsol": {"overlap_of_the_atoms'_spins": 0.83, "shells_with_the_same_sign_of_a": "6 of 6", "same_strongest_shell": true, "mean_change_in_the_largest_principal_value_percent": 17}}, "host_crystal": {"space_group": "I4_1/amd", "primitive_cell_Å": ["-3.7775 0.0000 0.0000", "0.0000 -3.7775 0.0000", "1.8888 1.8888 4.7904"], "supercell_matrix": [[2, -1, 2], [1, -2, -2], [4, 1, 1]], "nearest_image_Å": 12.8}, "run_times": ["a rough start in PBEsol or PBEsol+U, an HSE06 relaxation, and the couplings in HSE06 and then in the three other methods, in VASP (162 atoms): 12,295 s on 16 vCPUs (Intel Xeon).", "a rough start in PBEsol or PBEsol+U and an HSE06 relaxation of the other state, in VASP (162 atoms): 7,642 s on 16 vCPUs (AMD EPYC)."]}